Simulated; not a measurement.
{"formula": "TaPd6Sn", "space_group": "P4/mmm", "property": "optical response and colour of a metal", "method": {"name": "r²SCAN", "program": "dft", "known_error": "In our tests on 21 metals, its reflectance near 633 nm missed the measured one by 4 percentage points in the median, but by 19 to 28 in copper, TiN and AuAl₂, and in an earlier test by 38 in VN."}, "notes": ["The spectrum is that of independent particles, without local fields or spin–orbit coupling. The free electrons' damping isn't calculated, but taken as 0.1 eV. The transitions between bands are smeared by 0.1 eV, and their lifetimes, which would smooth peaks and dips, are left out.", "A reflectance is a flat surface's at normal incidence, and the colour is that of its mirror reflection in daylight. They and ε are means over polarisations. The film is free-standing and has that mean ε, and the sunlight is AM1.5G. The sphere is far smaller than the wavelength, and a value for a range is a mean over photon energy. The dip is the lowest clear local minimum from 390 to 750 nm, and its place is only rough.", "The lowest plasmon is taken as the first energy at which ε₁ rises through zero with an ε₂ under 2, or under 5 if that zero is sharp."], "values": {"unscreened_plasma_energy_of_free_electrons_eV": 3.01, "polarisation_of_plasmon_and_onset": "none, as they are those of the mean ε", "lowest_plasmon_eV": null, "interband_onset_eV": null, "reflectance_percent": {"450 nm": 59, "550 nm": 63, "633 nm": 60, "650 nm": 61}, "permittivity_at_633_nm": {"ε1": 2.0, "ε2": 32}, "dip_in_reflectance": {"wavelength_nm": 600, "reflectance_percent": 58}, "interband_ε2": {"0.5 eV": 17, "0.75 eV": 21, "1 eV": 41, "1.25 eV": 52, "1.5 eV": 38, "2 eV": 30, "3 eV": 18, "5 eV": 7.1}, "colour_CIELAB": {"L*": 83, "a*": -5, "b*": 2, "C*": 5}, "sunlight_absorbed_by_an_opaque_piece_percent": 39, "daylight_through_a_10_nm_film_percent": 12, "width_of_hyperbolic_range_eV": 0.0, "absorption_of_a_small_sphere_in_water_um2_per_um3": {"400 to 700 nm": 11, "700 to 1350 nm": 2.7}, "mean_interband_ε2_from_800_to_2500_nm": 36}, "structure": {"cell": {"a": 3.961, "c": 7.97}, "sites": [["Ta", "1a", 0, 0, 0], ["Pd", "1c", 0.5, 0.5, 0], ["Pd", "1d", 0.5, 0.5, 0.5], ["Pd", "4i", 0, 0.5, 0.2379], ["Sn", "1b", 0, 0, 0.5]], "relaxed_in": "r²SCAN", "starting_structure": "a calculated one from the Alexandria database"}, "ground_state": {"method": "r²SCAN", "program": "dft", "energy_above_hull_meV_per_atom": 14, "magnetic_order": "none"}, "notes_on_the_results": {"notes": ["The mean ε₁ first rises through zero at 0.44 eV, but with an ε₂ of 28 that is too damped to count as a plasmon. The mean ε has no plasmon up to 24 eV.", "Up to 8 eV, the mean ε₂ of the transitions between bands has a local peak of 53 at 1.2 eV. It is already over 1 at 0.3 eV, the lowest energy that is looked at, so no onset is given.", "At 633 nm, by axis, ε is 6.1 + 31i across c and −6.4 + 34i along c. Depending on the polarisation, it reflects 58% across c and 65% along c, a contrast of 7 points.", "The absorption of a small sphere of it in water has no strong, clear peak between 0.5 and 5 eV, but rises to 75 μm² per μm³ by 5 eV. The sphere's plasmon needs ε₁ near −3.5 and a small ε₂.", "From 1.83 eV to 2.07 eV, ε₁ is negative for one polarisation and positive for another, and that is the widest of several such stretches. But to count as hyperbolic it has to be larger in size than ε₂ in both, and no such range is 0.05 eV wide. Within that stretch it comes nearest at 1.96 eV, where ε is 6.1 + 31i across c and −6.4 + 33i along c."]}, "run_times": {"this_property": ["r²SCAN single point with independent-particle optics (8 atoms, 486 k-points, 143 bands, k·p interpolation between the k-points): 1.7 min on 4 vCPUs (AMD EPYC)."]}}